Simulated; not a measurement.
{"material": "amorphous Hf₀.₈Si₀.₂O₂ on Si", "family": "amorphous insulators on silicon, germanium and other cubic channels", "design": {"channel": "Si", "host": "Hf", "guest": "Si", "share": 0.2, "nitrogen": 0}, "what": "one cell of amorphous Hf₀.₈Si₀.₂O₂", "formula": "Hf28O70Si7", "method": "Quenched from the melt with the learned potential PET-MAD, which also gave the vibrations, and relaxed with its cell in r²SCAN (our DFT code). The gap with vibrations is from one snapshot, so its difference from the gap at rest is noisy. A gap is at Γ. It passes over one filled level for every 20 anions, and up to as many empty ones that are spread over fewer than ten atoms. The optical permittivity is from r²SCAN in VASP.", "check_against_measurements": {"summary": "This method failed its check, against internal photoemission from one group on 12 channels and photoemission from seven groups on silicon. Between channels, a change in the insulator's conduction edge over the channel's valence edge was 0.68 eV off (root mean square), where 0.5 was allowed and predicting no change gives 0.70. A change of insulator was 0.69 eV off for electrons, against 0.64, and 0.87 for holes, against 0.92. Without silica, both were about twice as far off as predicting no change. Against internal photoemission, the conduction edges of insulators other than silica lay 0.5 eV too low on silicon, on average, and 0.5 eV too high on germanium. Barriers for holes were 0.7 eV too high on average, and Al₂O₃'s and HfO₂'s on silicon 0.9 to 2.3 eV too high. Nine of the alloy channels weren't compared, SiGe among them. The channel's gap, which the barrier for electrons subtracts, is unchecked, as are the density, the permittivity and the bonds.", "properties": {}}, "caveats": ["By our own rule, a cell is partly crystallised if its cations' strongest Bragg peak is over half a perfect crystal's. Glassy ones have 0.15 to 0.4 of it, and some lie between.", "The hybrid's gaps of these glasses can miss those of real films by about 2 eV either way. Silica's is 9.9 eV against a measured 8.9 (Afanas'ev and Stesmans, 2000)."], "quench_ps": 13.8, "partly_crystallised": false, "density_g_cm3": 7.441, "optical_permittivity_zz": 3.623, "gap_ev": {"r2scan": 4.862, "hse06": 5.953, "dielectric_dependent_pbe0": 6.958, "dielectric_dependent_pbe0_with_vibrations": 6.646}, "cations": {"Hf": {"anions_around": 6.071, "median_bond_angstrom": 2.095}, "Si": {"anions_around": 4.0, "median_bond_angstrom": 1.623}}, "largest_force_left_ev_angstrom": 0.027, "structure_from_learned_potential": {"lattice_angstrom": [[11.261, 0.0, 0.0], [0.0, 11.261, 0.0], [0.0, 0.0, 11.261]], "sites_fractional": [["O", 0.5769, 0.0116, 0.849], ["O", 0.533, 0.0012, 0.2689], ["O", 0.9693, 0.2355, 0.7158], ["O", 0.3411, 0.3363, 0.484], ["O", 0.5335, 0.9239, 0.4945], ["O", 0.3165, 0.6256, 0.3987], ["O", 0.6456, 0.1233, 0.0966], ["Si", 0.6068, 0.9862, 0.3904], ["Hf", 0.7235, 0.0222, 0.9719], ["O", 0.9045, 0.2917, 0.3637], ["Hf", 0.2451, 0.9386, 0.7577], ["O", 0.1548, 0.6107, 0.5671], ["O", 0.6438, 0.3449, 0.4585], ["Si", 0.0632, 0.5171, 0.6182], ["Si", 0.6241, 0.4621, 0.3798], ["O", 0.5666, 0.5382, 0.8215], ["Hf", 0.8103, 0.8843, 0.5245], ["O", 0.6558, 0.118, 0.4215], ["O", 0.9384, 0.0029, 0.5855], ["O", 0.3608, 0.5343, 0.1445], ["Hf", 0.1538, 0.2535, 0.7536], ["Hf", 0.2045, 0.792, 0.0129], ["Hf", 0.7148, 0.7815, 0.1645], ["O", 0.6569, 0.4291, 0.2373], ["O", 0.3803, 0.806, 0.0869], ["O", 0.3249, 0.2646, 0.7364], ["Hf", 0.2324, 0.9636, 0.2736], ["O", 0.9521, 0.4876, 0.5227], ["O", 0.6951, 0.7751, 0.6062], ["O", 0.8586, 0.6903, 0.8464], ["Hf", 0.8822, 0.6193, 0.4022], ["O", 0.748, 0.6409, 0.0705], ["O", 0.1157, 0.3822, 0.6219], ["O", 0.2619, 0.0557, 0.4328], ["Si", 0.5261, 0.4189, 0.8952], ["O", 0.9159, 0.7485, 0.5148], ["Hf", 0.3904, 0.6945, 0.2353], ["O", 0.1028, 0.1559, 0.9038], ["O", 0.2375, 0.1422, 0.2312], ["Hf", 0.4502, 0.9324, 0.9764], ["O", 0.8682, 0.4567, 0.9179], ["O", 0.1069, 0.8708, 0.8632], ["O", 0.1917, 0.9648, 0.092], ["Si", 0.8782, 0.5528, 0.8075], ["Hf", 0.9978, 0.3523, 0.2265], ["Hf", 0.2317, 0.4588, 0.0119], ["Hf", 0.9515, 0.302, 0.5285], ["O", 0.3404, 0.8213, 0.8686], ["O", 0.4071, 0.9889, 0.6882], ["O", 0.7279, 0.906, 0.3653], ["Si", 0.6553, 0.219, 0.523], ["O", 0.3256, 0.8324, 0.3411], ["Hf", 0.5649, 0.9067, 0.6668], ["Hf", 0.3688, 0.5036, 0.5168], ["O", 0.5643, 0.7206, 0.2344], ["O", 0.8333, 0.9013, 0.0509], ["O", 0.7162, 0.0013, 0.6369], ["O", 0.863, 0.3191, 0.0952], ["O", 0.8678, 0.7319, 0.2573], ["O", 0.715, 0.5664, 0.4186], ["O", 0.3215, 0.3095, 0.0695], ["O", 0.8259, 0.1665, 0.8954], ["Hf", 0.1133, 0.0109, 0.5256], ["Hf", 0.9328, 0.8318, 0.9117], ["O", 0.1429, 0.363, 0.3227], ["O", 0.0265, 0.7451, 0.0364], ["O", 0.5212, 0.7457, 0.7443], ["O", 0.4825, 0.4792, 0.344], ["O", 0.3268, 0.0602, 0.89], ["O", 0.2406, 0.6279, 0.9366], ["Hf", 0.6371, 0.6158, 0.6674], ["Si", 0.5263, 0.1127, 0.1763], ["O", 0.3412, 0.5694, 0.6825], ["O", 0.895, 0.5091, 0.2316], ["O", 0.3888, 0.4639, 0.9066], ["O", 0.7813, 0.5244, 0.7053], ["O", 0.5467, 0.2867, 0.8517], ["O", 0.0881, 0.4915, 0.115], ["Hf", 0.7633, 0.4686, 0.095], ["O", 0.1944, 0.7201, 0.1817], ["O", 0.0613, 0.6414, 0.3564], ["Hf", 0.2367, 0.2348, 0.3905], ["O", 0.1222, 0.3769, 0.8905], ["Hf", 0.3919, 0.6342, 0.8267], ["O", 0.0853, 0.1889, 0.4858], ["O", 0.0699, 0.242, 0.0986], ["O", 0.009, 0.5506, 0.7459], ["O", 0.538, 0.5322, 0.5557], ["O", 0.1639, 0.0789, 0.686], ["Hf", 0.4736, 0.3976, 0.1751], ["Hf", 0.1836, 0.7392, 0.4448], ["Hf", 0.0264, 0.6463, 0.1816], ["Hf", 0.8477, 0.1012, 0.7198], ["O", 0.8369, 0.9548, 0.8264], ["Hf", 0.4565, 0.1595, 0.7637], ["O", 0.0983, 0.9006, 0.3737], ["O", 0.5566, 0.1905, 0.6219], ["O", 0.5869, 0.4257, 0.029], ["O", 0.4173, 0.0675, 0.0903], ["O", 0.611, 0.8855, 0.0393], ["Hf", 0.9642, 0.2789, 0.9506], ["O", 0.7888, 0.2249, 0.5862], ["Hf", 0.2266, 0.1464, 0.0466], ["O", 0.4852, 0.2337, 0.2402], ["O", 0.1931, 0.8596, 0.5963]]}, "structure_after_r2scan": {"lattice_angstrom": [[11.19, -0.198, 0.046], [-0.198, 11.203, -0.215], [0.046, -0.215, 11.248]], "sites_fractional": [["O", 0.5799, 0.0102, 0.8497], ["O", 0.5243, 0.0035, 0.2692], ["O", 0.9714, 0.2337, 0.7171], ["O", 0.3364, 0.3395, 0.4902], ["O", 0.5364, 0.9149, 0.4899], ["O", 0.3245, 0.6338, 0.3964], ["O", 0.6485, 0.1242, 0.1024], ["Si", 0.6033, 0.9826, 0.385], ["Hf", 0.7251, 0.0205, 0.9739], ["O", 0.9091, 0.292, 0.3654], ["Hf", 0.2423, 0.9369, 0.7548], ["O", 0.166, 0.6081, 0.5615], ["O", 0.641, 0.3407, 0.462], ["Si", 0.0689, 0.5214, 0.6206], ["Si", 0.6222, 0.4563, 0.3853], ["O", 0.5713, 0.5398, 0.8255], ["Hf", 0.807, 0.8824, 0.5128], ["O", 0.661, 0.1132, 0.4215], ["O", 0.9363, 0.0038, 0.5786], ["O", 0.3592, 0.5371, 0.1518], ["Hf", 0.1575, 0.2562, 0.7517], ["Hf", 0.1971, 0.7899, 0.0051], ["Hf", 0.7219, 0.7881, 0.1697], ["O", 0.656, 0.4275, 0.2412], ["O", 0.3776, 0.8059, 0.0833], ["O", 0.3303, 0.2644, 0.7404], ["Hf", 0.226, 0.9561, 0.2639], ["O", 0.9578, 0.4892, 0.5244], ["O", 0.6933, 0.7723, 0.5982], ["O", 0.8407, 0.6863, 0.8397], ["Hf", 0.8853, 0.6138, 0.4087], ["O", 0.7614, 0.6418, 0.0788], ["O", 0.1156, 0.3863, 0.627], ["O", 0.261, 0.0567, 0.4257], ["Si", 0.5281, 0.4219, 0.8984], ["O", 0.9161, 0.7521, 0.518], ["Hf", 0.3925, 0.7042, 0.2325], ["O", 0.1046, 0.158, 0.8996], ["O", 0.2277, 0.1364, 0.2265], ["Hf", 0.4507, 0.9305, 0.973], ["O", 0.8699, 0.4572, 0.9154], ["O", 0.1015, 0.865, 0.8573], ["O", 0.1901, 0.9639, 0.0792], ["Si", 0.8754, 0.5489, 0.8044], ["Hf", 0.001, 0.3567, 0.2278], ["Hf", 0.2322, 0.4594, 0.0189], ["Hf", 0.9527, 0.302, 0.5311], ["O", 0.3348, 0.8199, 0.8642], ["O", 0.4082, 0.9818, 0.6867], ["O", 0.7232, 0.9039, 0.3491], ["Si", 0.6564, 0.2166, 0.525], ["O", 0.3265, 0.8402, 0.3401], ["Hf", 0.5648, 0.9011, 0.6649], ["Hf", 0.3623, 0.5103, 0.517], ["O", 0.5663, 0.7224, 0.2311], ["O", 0.8358, 0.9027, 0.0518], ["O", 0.7167, 0.9976, 0.6333], ["O", 0.8654, 0.3232, 0.0943], ["O", 0.8683, 0.7363, 0.2691], ["O", 0.7151, 0.5625, 0.4302], ["O", 0.3235, 0.3103, 0.0715], ["O", 0.8258, 0.1654, 0.896], ["Hf", 0.1144, 0.0118, 0.5222], ["Hf", 0.9274, 0.8274, 0.9078], ["O", 0.1506, 0.3632, 0.319], ["O", 0.0188, 0.7354, 0.0264], ["O", 0.5278, 0.7444, 0.7504], ["O", 0.481, 0.4741, 0.3517], ["O", 0.3287, 0.0606, 0.8872], ["O", 0.2435, 0.6236, 0.9439], ["Hf", 0.6451, 0.6139, 0.67], ["Si", 0.525, 0.1146, 0.1786], ["O", 0.336, 0.5655, 0.6906], ["O", 0.8922, 0.5101, 0.2383], ["O", 0.3905, 0.4633, 0.9113], ["O", 0.7823, 0.5095, 0.6993], ["O", 0.5511, 0.2884, 0.8543], ["O", 0.0873, 0.4986, 0.1208], ["Hf", 0.7641, 0.4682, 0.0995], ["O", 0.1823, 0.7446, 0.1836], ["O", 0.0626, 0.6389, 0.3552], ["Hf", 0.2375, 0.2345, 0.3871], ["O", 0.1241, 0.3807, 0.8897], ["Hf", 0.3958, 0.6324, 0.8313], ["O", 0.0872, 0.19, 0.487], ["O", 0.0713, 0.2471, 0.0958], ["O", 0.0106, 0.5628, 0.7466], ["O", 0.5319, 0.5342, 0.5652], ["O", 0.1672, 0.0775, 0.6849], ["Hf", 0.4698, 0.3997, 0.1786], ["Hf", 0.1874, 0.7416, 0.4408], ["Hf", 0.0176, 0.6549, 0.1821], ["Hf", 0.8473, 0.0983, 0.7191], ["O", 0.8375, 0.9514, 0.8254], ["Hf", 0.4567, 0.158, 0.7663], ["O", 0.0943, 0.8966, 0.3715], ["O", 0.5571, 0.1836, 0.6226], ["O", 0.5857, 0.432, 0.0338], ["O", 0.4179, 0.0679, 0.0878], ["O", 0.6104, 0.8847, 0.039], ["Hf", 0.9656, 0.2822, 0.9483], ["O", 0.7895, 0.2251, 0.5891], ["Hf", 0.2251, 0.1458, 0.0438], ["O", 0.4806, 0.2361, 0.2433], ["O", 0.1901, 0.86, 0.5913]]}, "run_times": ["r²SCAN and HSE06 on the channel's crystal in our DFT code (8 atoms): 26 s on 16 vCPUs (Intel Xeon).", "melt, quench and vibrations of the glass with PET-MAD, 6 runs (105 atoms): 2,193 to 2,435 s each on 4 vCPUs (AMD EPYC).", "r²SCAN relaxation of the glass in our DFT code, 6 runs (105 atoms): 224 to 977 s each on 16 vCPUs (AMD EPYC, Intel Xeon).", "levels of the glass in our DFT code, once with HSE06 and twice with dielectric-dependent PBE0, 6 runs (105 atoms): 405 to 776 s each on 16 vCPUs (AMD EPYC, Intel Xeon).", "melt and quench of the insulator on the channel with PET-MAD, 10 runs (224 atoms): 800 to 1,470 s each on 16 vCPUs (AMD EPYC, Intel Xeon).", "r²SCAN relaxation of the stack in our DFT code, 10 runs (224 atoms): 174 to 347 s each on 16 vCPUs (AMD EPYC, Intel Xeon)."]}